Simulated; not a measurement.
{"formula": "CrRh5Pt6", "space_group": "Immm", "property": "Bader charges", "method": {"name": "r²SCAN, with Bader's analysis of the density", "program": "our DFT code", "known_error": "In our tests on over 100 crystals, our DFT code's and VASP's mean charges of an element differed by 0.01 e in the median, and by about 0.3 e at most, in perchlorates, where our DFT code's match a calculation with all the electrons."}, "notes": ["Sites are numbered by element in the order of the structure's list, and are given only where an element's atoms differ by 0.05 e or more.", "A Bader charge is not an oxidation state: in a salt it's usually smaller, and in an alloy it also counts how the atoms share the space.", "Our own script averages the atoms' charges, and gives any maximum of the density on a bond between two like atoms of a non-metal or metalloid to those atoms.", "Electrons between the atoms, as in an electride, count as an atom's unless the density has a maximum there.", "The values leave out spin–orbit coupling.", "The remaining notes are on the crystal's structure and ground state.", "r²SCAN puts the magnetic metals Cr, Fe and Co too low in energy beside many of their compounds, so one that has been made can seem unstable, most of all where that element is among its competing phases.", "The magnetic orders were compared without spin–orbit coupling, which is strong on Rh, and can change which is lowest.", "r²SCAN can give a metal moments that are too large, or that the real one lacks, and can choose the wrong order."], "values": {"mean_charges_e": {"Cr": 1.15, "Rh": 0.13, "Pt": -0.3}, "charges_of_unlike_sites_e": {"Rh1": 0.21, "Rh2": 0.17, "Rh3": 0.06, "Pt1": -0.34, "Pt2": -0.28}, "mean_basin_volumes_Å3": {"Cr": 9.3, "Rh": 13.7, "Pt": 16.0}}, "structure": {"cell": {"a": 3.861, "b": 7.773, "c": 11.593}, "sites": [["Cr", "2a", 0, 0, 0], ["Rh", "2d", 0.5, 0, 0.5], ["Rh", "4i", 0, 0, 0.3359], ["Rh", "4j", 0.5, 0, 0.1651], ["Pt", "4h", 0, 0.2543, 0.5], ["Pt", "8l", 0, 0.2478, 0.1664]], "relaxed_in": "r²SCAN", "starting_structure": "a calculated one from the Alexandria database"}, "ground_state": {"method": "r²SCAN", "program": "our DFT code", "energy_above_hull_meV_per_atom": 17, "magnetic_order": "ferrimagnetic"}, "run_times": {"this_property": ["Our DFT code, r²SCAN single point with Bader charges (12 atoms, 540 k-points, spin-polarised): 51 s on 16 vCPUs (AMD EPYC)."]}}